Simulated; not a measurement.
{"step": "SiF4* → SiF3* + F*", "covered_by": "Si*, 9 in the cell, or 7.3 a nm²", "face": "tetragonal MoSi₂(112)", "about": "Part of a network of reactions for the thermal atomic layer deposition of MoSi2 on itself. The slab was cut from the crystal at rev-vdW-DF2's lattice (a = 3.215, c = 7.867 Å), and is 8.3 Å thick, with its lowest 57% of atoms held and Si outermost. In rev-vdW-DF2 it had the lowest surface energy of 19 endings of 9 low-index faces that aren't polar, each in its smallest cell, at chemical potentials midway between those of the film's equilibria with its two neighbouring solids. In rev-vdW-DF2's tests of this slab with Cl, CO and an adatom, a finer k-mesh than the energies' moved an energy of adsorption by up to 0.02 eV (1.8%), a wider cell (where the site was the same) by 0.03 eV (2.3%), and more held layers by 0.09 eV (7.4%), where the percentages are of those energies' mean size. Its outer atoms shift off their symmetric places, in patterns that lie within 0.02 eV a cell of one another. The film is taken to be this form of the crystal, though it may grow in another, or be amorphous.", "method": "Plane-wave PAW DFT in our DFT code. rev-vdW-DF2 made the structures and vibrations, from starts that learned potentials proposed, and r²SCAN+rVV10, optB88-vdW and RPBE are single points on those structures. optB88-vdW is close kin to rev-vdW-DF2, so their agreement shows little. RPBE has no dispersion, so it binds large fragments too weakly, to the slab and to each other. A star marks what is adsorbed. Energies are electronic, with no zero-point energy unless they say so. PET-MAD ran with D3 dispersion. The slab is Mo24Si60, with its lowest 48 atoms held, in a cell of 1.24 nm² by 27.5 Å, with a dipole correction. Its k-mesh is 2×2 shifted for structures and 3×3 for energies, which are extrapolated from a Gaussian smearing of 0.2 eV. Each energy had a search for lower electronic states. rev-vdW-DF2's also tested for a magnet, and the other methods have spin only where it found one. In a bond or a structure the slab's atoms are marked (s) and the layer's (l), and z is from the slab's highest atom under the layer alone. Atoms count as bonded within 1.22 times the sum of their covalent radii plus 0.1 Å, and hollows of different stacking aren't told apart. Wavenumbers are with the slab held still, so by the reduced mass the stretch of a bond to one of its atoms is too low, by up to about half where that atom is much the lighter. The layer is held still too, so the stretch of a heavy atom's bond to one of its light atoms can be several times too low. The layer serves as the surface. Its atoms stay near their places in the lowest arrangement found in which all touch the slab, and none of the slab's moves by over about 1.8 Å. Each energy is taken against that layer alone. Whatever the equation names is added to the whole layer. Whether such a layer would form, or last at a process's temperature, isn't tested here. Each reactant and product is at its lowest found, in a cell of its own with the whole layer. But SiF4* was sought by landing the free molecule, so a lower form may lie behind a barrier. A path may pass through such a form, and the values still count from the given one.", "the_layer_alone_in_rev-vdW-DF2": {"copies_by_their_bonds": {"Si to 1 Mo and 3 Si": 4, "Si to 1 Mo and 1 Si": 2, "Si to 1 Mo and 2 Si": 2, "Si to 2 Mo and 5 Si": 1}, "contacts_of_bonding_length_between_copies": {"Si–Si": 6}, "it_rebuilds_the_face": "It moves atoms of the slab by up to about 1.8 Å."}, "search": "The learned potential PET-MAD began 18 scans and 40 guesses with the bonds half made, and refined the lowest. DFT tried 2 of its lowest paths, and a lower one may exist. Moves between sites are taken to be faster than the step.", "known_errors": ["Against 15 barriers of small molecules on Ru, Rh, Ir and NiAl, derived from measurements (three are those of functionals that match molecular beams, one of them RPBE), the mean absolute error was 0.41 eV (46% of the mean size) in rev-vdW-DF2, 0.50 (55%) in r²SCAN+rVV10, 0.35 (39%) in optB88-vdW and 0.16 (18%) in RPBE. On average rev-vdW-DF2 put the 7 from the gas 0.56 eV (77%) too low, the 5 splittings on the surface 0.29 eV (31%) too low and the 3 recombinations 0.28 eV (22%) too high. In rev-vdW-DF2, 29 differences between them of over 0.2 eV (0.87 on average) were 58% off, and 86% had the right sign. So rev-vdW-DF2 missed our pass mark (0.2 eV and 25%, with differences under 50% off and 85% right in sign). RPBE met it. Trends between faces are barely tested. No measured case had a halogen, a precursor or a large ligand, or was on Mo or a silicide.", "That check is of clean faces. Among spectators only two values were checked, water's binding among O on Ru and CO's barrier to burning among O on Rh (with 0.44 of a layer, against the measured 0.5), and the mean absolute error was 0.18 eV (20% of the mean size) in rev-vdW-DF2, 0.33 (37%) in r²SCAN+rVV10, 0.18 (21%) in optB88-vdW and 0.27 (30%) in RPBE. These are too few for a pass.", "A lower arrangement may exist. A fragment that is no step's reactant has seldom had such a start.", "Of 161 random states and tops on covered faces, a search twice as long from another seed found one lower by over 0.1 eV for 29 (18%), by 1.12 eV at most, and only a higher one for 25. It found one for 1 of the 2 that had none.", "In 14 random cases with no spin in the narrower cells, VASP's r²SCAN+rVV10 gave the saddles' heights over their two ends within 0.008 eV of this program's on average (1.0% of their mean size), and 0.04 eV at worst."], "outcome": "The top is a saddle that was converged on DFT's forces, with a negative curvature along its mode. DFT relaxations from its two sides gave the structures before and after it. Those could stop at 0.05 eV/Å, so either may be a shelf and no true minimum.", "top_above_the_reactants_eV": {"covered": {"rev-vdW-DF2": 0.61, "r²SCAN+rVV10": 0.66, "optB88-vdW": 0.62, "RPBE": 0.96, "range": "0.35 eV, 49% of their mean size (0.05 eV without RPBE)"}, "clean": {"rev-vdW-DF2": 0.83, "r²SCAN+rVV10": 0.91, "optB88-vdW": 0.8, "RPBE": 1.16}}, "top_above_the_free_molecule_eV": {"covered": {"rev-vdW-DF2": 0.34, "r²SCAN+rVV10": 0.35, "optB88-vdW": 0.27, "RPBE": 1.07, "range": "0.80 eV, 158% of their mean size (0.08 eV without RPBE)", "signs": "agree"}, "clean": {"rev-vdW-DF2": 0.61, "r²SCAN+rVV10": 0.65, "optB88-vdW": 0.51, "RPBE": 1.23}}, "top_above_the_products_eV": {"covered": {"rev-vdW-DF2": 1.22, "r²SCAN+rVV10": 1.56, "optB88-vdW": 1.18, "RPBE": 1.46, "range": "0.38 eV, 28% of their mean size (0.38 eV without RPBE)"}, "clean": {"rev-vdW-DF2": 1.8, "r²SCAN+rVV10": 1.93, "optB88-vdW": 1.78, "RPBE": 2.09}}, "reaction_energy_eV": {"covered": {"rev-vdW-DF2": -0.61, "r²SCAN+rVV10": -0.9, "optB88-vdW": -0.56, "RPBE": -0.5, "range": "0.40 eV, 62% of their mean size (0.34 eV without RPBE)", "signs": "agree"}, "clean": {"rev-vdW-DF2": -0.97, "r²SCAN+rVV10": -1.02, "optB88-vdW": -0.98, "RPBE": -0.93}}, "rise_of_the_top_from_the_clean_face_eV": {"rev-vdW-DF2": -0.27, "r²SCAN+rVV10": -0.3, "optB88-vdW": -0.25, "RPBE": -0.16, "range": "0.14 eV, 57% of their mean size (0.05 eV without RPBE)", "signs": "agree"}, "rates": {"about": "By transition-state theory, at kT/h over the highest in free energy of the top and the two sides, with no tunnelling, diffusion or count of equivalent paths. Where two fragments meet, a constant is per site, and is to be multiplied by both coverages. The adsorbate's atoms vibrate harmonically on a rigid slab, with imaginary modes and those under 50 cm⁻¹ raised to that, which understates the entropy of what is loosely bound. They leave out the layer's own vibrations and the entropy of its arrangements.", "°C": [200, 300, 400], "forward": {"rev-vdW-DF2_zero_point_change_to_the_top_eV": -0.04, "rev-vdW-DF2_prefactor_over_the_top_at_300_°C_per_s": "2.5e+11", "log10_rate_constant_per_s": {"rev-vdW-DF2": [5.4, 6.5, 7.2], "r²SCAN+rVV10": [4.8, 6.0, 6.8], "optB88-vdW": [5.3, 6.4, 7.1], "RPBE": [1.6, 3.3, 4.5], "range": [3.8, 3.2, 2.7], "range_without_RPBE": [0.6, 0.5, 0.4]}}, "backward": {"rev-vdW-DF2_zero_point_change_to_the_top_eV": -0.02, "rev-vdW-DF2_prefactor_over_the_top_at_300_°C_per_s": "1.5e+12", "log10_rate_constant_per_s": {"rev-vdW-DF2": [-0.6, 1.6, 3.2], "r²SCAN+rVV10": [-4.3, -1.4, 0.6], "optB88-vdW": [-0.2, 2.0, 3.5], "RPBE": [-3.2, -0.5, 1.4], "range": [4.1, 3.4, 2.9], "range_without_RPBE": [4.1, 3.4, 2.9]}}, "from_the_gas": {"about": "Of an ideal gas that is trapped at every collision, and then either leaves or takes this step, on 15 sites a nm².", "collisions_per_site_and_s_at_10_Pa": [7900.0, 7200.0, 6600.0], "log10_chance_per_collision": {"rev-vdW-DF2": [-7.1, -6.3, -5.8], "r²SCAN+rVV10": [-7.2, -6.4, -5.8], "optB88-vdW": [-6.3, -5.7, -5.2], "RPBE": [-14.9, -12.8, -11.2], "range": [8.6, 7.1, 6.0], "range_without_RPBE": [0.9, 0.7, 0.6]}}}, "in_rev-vdW-DF2": {"apart": {"SiF4*": "no bond to the slab", "F*": "F to 1 Si", "SiF3*": "Si to 1 Si"}, "along_the_path": {"before": {"eV_against_the_top_on_the_structures_mesh": -0.07, "parting_Si2–F3_Å": 1.71, "bonded": "Si to 1 Si"}, "top": {"eV_against_the_top_on_the_structures_mesh": 0.0, "parting_Si2–F3_Å": 1.87, "bonded": "Si to 1 Si; F to 1 Si"}, "after": {"eV_against_the_top_on_the_structures_mesh": -0.56, "parting_Si2–F3_Å": 3.01, "bonded": "Si to 1 Si; F to 1 Si"}}, "at_the_top": {"bonds_to_the_slab_Å": {"Si2–Si(l)": [2.4], "F3–Si(s)": [2.22]}, "own_bonds_Å": {"F1–Si2": 1.61, "Si2–F3": 1.87, "Si2–F4": 1.64, "Si2–F5": 1.61}, "bader_charge_e": -0.58, "bader_charges_e": {"F1": -0.85, "Si2": 2.82, "F3": -0.86, "F4": -0.85, "F5": -0.84}, "work_function_eV": {"the_layer_alone": 4.69, "with_it": 5.5}, "wavenumbers_cm-1": "61i 34 55 89 118 156 184 241 324 345 408 437 748 780 885", "structure_Å": "F1 0.00 0.00 2.95; Si2 -0.78 -1.33 2.50; F3 -1.46 -0.33 1.07; F4 -0.10 -2.34 3.59; F5 -2.30 -1.42 3.03; Si(l) -0.13 -2.80 0.72; Si(s) -1.06 0.39 -1.00"}}, "notes": ["SiF4* is taken as it lands from the gas, with no full bond from its Si to the slab. A form with one may be much lower, and may be the one in which it lands on another face.", "In RPBE the reactant lies above the free molecule at this structure, so barriers and rates from that state mean little there."], "doubts": ["Some of these results are doubtful; see the notes after them."], "notes_on_the_results": {"doubts": ["F* moves an atom of the slab or the layer by 1.0 Å, so it doesn't simply lie on the face as that was cut.", "SiF3* moves distant atoms of the slab or the layer by up to 0.9 Å, so its energy may include a change of the face itself."]}, "run_times": ["a search for a fragment's layers with the learned potential PET-MAD (113 atoms): 2,237 s on 16 vCPUs (AMD EPYC).", "anneals by molecular dynamics, and relaxations with a learned potential, and not DFT (93 atoms): 83 s on one shared H100.", "relaxations with a learned potential, and not DFT (93 atoms): 1 s on one shared H100.", "rev-vdW-DF2 relaxation of a slab in our DFT code, 5 runs (93 atoms): 57 to 169 s each on 16 vCPUs (AMD EPYC, Intel Xeon).", "rev-vdW-DF2 single point on a slab in our DFT code, with a search for lower electronic states, 4 runs (93 to 98 atoms): 24 to 501 s each on 16 vCPUs (AMD EPYC, Intel Xeon).", "a search for a fragment's poses with the learned potential PET-MAD (98 atoms): 837 s on 16 vCPUs (Intel Xeon).", "a search for a step's saddles with the learned potential PET-MAD (98 atoms): 1,862 s on 16 vCPUs (Intel Xeon).", "rev-vdW-DF2 search for a saddle and its ends in our DFT code, with the learned potential PET-MAD choosing the steps (98 atoms): 777 s on 16 vCPUs (AMD EPYC).", "r²SCAN+rVV10 single point on a slab in our DFT code, with a search for lower electronic states, 2 runs (93 to 98 atoms): 260 to 603 s each on 16 vCPUs (Intel Xeon).", "optB88-vdW single point on a slab in our DFT code, with a search for lower electronic states, 2 runs (93 to 98 atoms): 39 to 48 s each on 16 vCPUs (AMD EPYC).", "RPBE single point on a slab in our DFT code, with a search for lower electronic states, 2 runs (93 to 98 atoms): 28 to 73 s each on 16 vCPUs (AMD EPYC, Intel Xeon).", "rev-vdW-DF2 force constants of an adsorbate by finite differences in our DFT code (98 atoms): 379 s on 16 vCPUs (AMD EPYC)."]}